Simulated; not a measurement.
{"formula": "CsSbSe2", "space_group": "P2_1/c", "property": "an insulator's quasiparticle gap, with spin–orbit coupling", "method": {"name": "G₀W₀ with spin–orbit coupling, starting from the crystal as relaxed in r²SCAN+rVV10", "program": "dft", "run_in": "G₀W₀ with spin–orbit coupling", "as_run": ["G₀W₀ from r²SCAN, by the DFT code, on the structure that r²SCAN+rVV10 relaxed in the DFT code, with the screening's full dependence on frequency and without phonons. Each band edge is then moved as spin–orbit coupling moves it in r²SCAN."], "by_quantity": ["band gap, least direct gap: G₀W₀ from r²SCAN, plus r²SCAN's shift by spin–orbit coupling"], "in_general": "One step of many-body perturbation theory corrects the band edges, usually r²SCAN's. With elements beyond Ni, each then moves as spin–orbit coupling moves it in r²SCAN. Excitons and phonons are left out. On 23 heavy-atom crystals it missed measured gaps by 0.2 eV on average and 0.9 at worst, mostly too wide. Beyond those, CsF's was 0.8 too narrow. Copper's filled d levels make gaps about 1 eV too narrow, probably partly because our basis is incomplete. The DFT code calculates the quasiparticle levels, and r²SCAN's with and without the coupling. Our own scripts extrapolate the first in plane waves and k-points, interpolate them onto the crystal's denser bands, and add the coupling's effect.", "caveats": ["No parameter was fitted to measurement, but r²SCAN is G₀W₀'s usual start here because it came nearest to measured gaps in tests, which may have included this crystal."]}, "notes": ["G₀W₀ from r²SCAN, by the DFT code, on the structure that r²SCAN+rVV10 relaxed in the DFT code, with the screening's full dependence on frequency and without phonons. Each band edge is then moved as spin–orbit coupling moves it in r²SCAN."], "caution": "Some of these results are doubtful; see the notes after them.", "values": {"band_gap_by_G₀W₀_plus_r²SCAN's_shift_by_spin–orbit_coupling_in_eV": 2.33, "least_direct_gap_by_G₀W₀_plus_r²SCAN's_shift_by_spin–orbit_coupling_in_eV": 2.58, "excess_of_the_least_direct_gap_over_the_band_gap_by_G₀W₀_plus_r²SCAN's_shift_by_spin–orbit_coupling_in_eV": 0.24}, "structure": {"cell": {"a": 7.569, "b": 10.193, "c": 7.477, "beta": 102.74}, "sites": [["Cs", "4e", 0.1655, 0.5614, 0.2881], ["Sb", "4e", 0.4096, 0.1692, 0.369], ["Se", "4e", 0.1725, 0.2477, 0.5453], ["Se", "4e", 0.3233, 0.5699, 0.7964]], "relaxed_in": "r²SCAN+rVV10", "starting_structure": "a measured one from the Crystallography Open Database"}, "notes_on_the_results": {"notes": ["Band gap in G₀W₀, with spin–orbit coupling: 2.33 eV, indirect, from a point near k = (0.01, 0, 0.37) to the zone-boundary point k = (0.5, 0, 0). The least direct gap is 2.58 eV, at the zone-boundary point k = (0.5, 0, 0). Here k is in the reciprocal axes of the conventional cell. Without the coupling the band gap is 2.36 eV. The steps and the error that follow are of that gap.", "In r²SCAN without rVV10, G₀W₀'s two edge states lie 1.56 eV apart. With bare exact exchange in place of r²SCAN's exchange and correlation they would lie 7.0 eV apart, so screening takes back 4.7 eV. The quasiparticles' weights Z are 0.75 at the top and 0.78 at the bottom.", "Convergence: 8 k-points, with the screening and the empty bands cut off at 100 eV, give an unconverged 2.27 eV. Extrapolating the mesh, from 4 and 8 points, changes that by +0.02 eV. Extrapolating the basis, by runs with harder PAW files and cutoffs of up to 260 eV on a coarser mesh, and by a remainder that is fitted to higher cutoffs in small cells, changes it by +0.07 eV. An edge lies between the mesh's points, where the correction is interpolated. The numerical error is about ±0.06 eV, mostly from the basis."], "on_the_method": {"caveats": ["An edge lies between the mesh's points, where the correction is interpolated. The numerical error is about ±0.06 eV, mostly from the basis."], "uncertainty_of_the_calculation": {"band gap": "0.06 eV"}}}, "run_times": {"this_calculation": ["G₀W₀@r²SCAN quasiparticle energies with their ground state, 3 runs (16 atoms): from 48 s (2 k-points, 1,390 bands, 100 eV screening cutoff) to 2.2 min (2 k-points, 1,499 bands, 105 eV screening cutoff) on 4 vCPUs (AMD EPYC), summing to 4.5 min.", "G₀W₀@r²SCAN quasiparticle energies with their ground state, 2 runs (16 atoms): 72 s (8 k-points, 1,390 bands, 100 eV screening cutoff) and 1.9 min (2 k-points, 2,832 bands, 165 eV screening cutoff) on 16 vCPUs.", "G₀W₀@r²SCAN quasiparticle energies with their ground state (16 atoms, 2 k-points, 5,481 bands, 260 eV screening cutoff): 3.9 min on 60 vCPUs (AMD EPYC).", "r²SCAN+rVV10 single point with band energies, 2 runs (16 atoms, 16 k-points, bands at 2 k-points): 9 s each on 4 vCPUs (AMD EPYC).", "r²SCAN single point (16 atoms, 16 k-points): 9 s on 4 vCPUs (AMD EPYC).", "r²SCAN single point (16 atoms, 72 k-points): 17 s on 16 vCPUs (Intel Xeon).", "r²SCAN single point with band energies, 2 runs (16 atoms, 16 k-points): 11 s (bands at 28 k-points) and 14 s (bands at 71 k-points) on 16 vCPUs (AMD EPYC).", "r²SCAN single point with band energies (16 atoms, 16 k-points, bands at 1 k-point): 9 s on 4 vCPUs (AMD EPYC).", "r²SCAN+SOC single point with band energies (16 atoms, 16 k-points, with a search for the band edges over many further k-points): 23 s on 16 vCPUs (AMD EPYC).", "Together these used 5.4 vCPU-hours."]}}